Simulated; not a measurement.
{"formula": "Sr2PdAu4Ga3", "space_group": "P-4m2", "property": "optical response and colour of a metal", "method": {"name": "r²SCAN", "program": "dft", "known_error": "In our tests on 21 metals, its reflectance near 633 nm missed the measured one by 4 percentage points in the median, but by 19 to 28 in copper, TiN and AuAl₂, and in an earlier test by 38 in VN."}, "notes": ["The spectrum is that of independent particles, without local fields or spin–orbit coupling. The free electrons' damping isn't calculated, but taken as 0.1 eV. The transitions between bands are smeared by 0.1 eV, and their lifetimes, which would smooth peaks and dips, are left out.", "A reflectance is a flat surface's at normal incidence, and the colour is that of its mirror reflection in daylight. They and ε are means over polarisations. The film is free-standing and has that mean ε, and the sunlight is AM1.5G. The sphere is far smaller than the wavelength, and a value for a range is a mean over photon energy.", "r²SCAN puts the filled d bands of Au too high, so any transitions from them begin too low, in a true metal by some tenths of an eV.", "The lowest plasmon is taken as the first energy at which ε₁ rises through zero with an ε₂ under 2, or under 5 if that zero is sharp. The strongest peak of energy loss can lie far higher. Over 8 eV ε₁ often grazes zero, so the plasmon can be many eV wide, and another zero could have counted. Its energy hasn't been tested against measurement."], "values": {"unscreened_plasma_energy_of_free_electrons_eV": 5.11, "least_unscreened_plasma_energy_over_polarisations_eV": 4.1, "polarisation_of_plasmon_and_onset": "across c", "lowest_plasmon_eV": 11.33, "interband_onset_eV": null, "reflectance_percent": {"450 nm": 61, "550 nm": 64, "633 nm": 65, "650 nm": 66}, "permittivity_at_633_nm": {"ε1": -9.8, "ε2": 14}, "interband_ε2": {"0.5 eV": 91, "0.75 eV": 44, "1 eV": 27, "1.25 eV": 22, "1.5 eV": 19, "2 eV": 14, "3 eV": 6.1, "5 eV": 5.4}, "plasmonic_quality_−ε1/ε2_at_633_nm": 0.69, "colour_CIELAB": {"L*": 84, "a*": 0, "b*": 3, "C*": 3}, "sunlight_absorbed_by_an_opaque_piece_percent": 31, "daylight_through_a_10_nm_film_percent": 31, "width_of_hyperbolic_range_eV": 0.0, "absorption_of_a_small_sphere_in_water_um2_per_um3": {"400 to 700 nm": 25, "700 to 1350 nm": 4.9}, "mean_interband_ε2_from_800_to_2500_nm": 34}, "structure": {"cell": {"a": 4.453, "c": 10.782}, "sites": [["Sr", "2g", 0, 0.5, 0.2452], ["Pd", "1a", 0, 0, 0], ["Au", "1c", 0.5, 0.5, 0.5], ["Au", "1d", 0, 0, 0.5], ["Au", "2g", 0, 0.5, 0.8582], ["Ga", "1b", 0.5, 0.5, 0], ["Ga", "2g", 0, 0.5, 0.6239]], "relaxed_in": "r²SCAN", "starting_structure": "a calculated one from the Alexandria database"}, "ground_state": {"method": "r²SCAN", "program": "dft", "energy_above_hull_meV_per_atom": 82, "magnetic_order": "none"}, "notes_on_the_results": {"notes": ["The free electrons' plasma energy is 5.11 eV (5.6 across c and 4.1 along c). The plasmon is given for light polarised across c, where the crystal conducts best. That polarisation's ε₁ first rises through zero at 4.29 eV, but with an ε₂ of 3.4 that is too damped to count as a plasmon. With such a loss a zero counts only if its width is under a fifth of its energy, and this one's width is 1.87 eV. The lowest zero that is sharp, or has little loss, is the plasmon at 11.33 eV.", "Up to 8 eV, the mean ε₂ of the transitions between bands has a local peak of 5.8 at 5.2 eV. For light polarised across c, the ε₂ of the transitions between bands is already over 1 at 0.3 eV, the lowest energy that is looked at, so no onset is given. A clear window, in which it stays under 1 just above the plasmon, is looked for only where the plasmon lies under 5 eV.", "Between 0.5 and 5 eV, a small sphere of it in water absorbs with its most prominent peak at 3.72 eV, where its cross-section for each volume is 96 μm² per μm³ and ε is −2.4 + 3.7i for the polarisation that absorbs most. The sphere's plasmon needs ε₁ near −3.5 and a small ε₂.", "From 3.97 eV to 4.28 eV, ε₁ is negative for one polarisation and positive for another, and that is the widest of several such stretches. But to count as hyperbolic it has to be larger in size than ε₂ in both, and no such range is 0.05 eV wide. Within that stretch it comes nearest at 4.12 eV, where ε is −0.63 + 3.5i across c and 0.71 + 4.0i along c."]}, "run_times": {"this_property": ["r²SCAN single point with independent-particle optics (10 atoms, 294 k-points, 147-point k-mesh for the optics, 157 bands, k·p interpolation between the k-points): 2.6 min on 4 vCPUs (Intel Xeon)."]}}